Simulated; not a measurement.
{"formula": "C12H6Cl2N4O5", "space_group": "P-1", "property": "spin–orbit splittings at the band edges", "method": {"name": "r²SCAN with spin–orbit coupling", "program": "dft", "known_error": "In our tests on 11 semiconductors with no atom heavier than tellurium, r²SCAN's split-off energies were typically 5% under the measured ones (in Carrier and Wei, arXiv:cond-mat/0403409), while its gaps are usually too narrow, and its spin splittings have had only one test against measurement (Sakano et al., arXiv:1205.3005)."}, "notes": ["The bands, and so the gap, were made self-consistent with spin–orbit coupling, with no atom moved.", "The crystal has an inversion, which with time reversal keeps every level twofold, so no band's spins are split.", "Coordinates of k are in the reciprocal axes of the conventional cell.", "The remaining notes are on the crystal's structure and ground state.", "In a crystal of molecules, the gap in r²SCAN+rVV10 was typically 35 to 45% narrower than by G₀W₀ in our tests."], "values": {"r²SCAN_gap_without_the_coupling_eV": 2.26, "r²SCAN_gap_with_the_coupling_eV": 2.26, "valence_top_at": "zone-boundary point k = (0, 0.5, 0.5)", "conduction_bottom_at": "near k = (0.17, −0.15, 0.31)", "valence_spin_splitting_meV": 0, "valence_spin_splitting_coefficient_α_eV_Å": 0, "conduction_spin_splitting_meV": 0, "conduction_spin_splitting_coefficient_α_eV_Å": 0}, "structure": {"cell": {"a": 8.039, "b": 9.47, "c": 9.959, "alpha": 80.56, "beta": 69.63, "gamma": 72.9}, "sites": [["C", "2i", 0.0839, 0.0701, 0.1356], ["C", "2i", 0.0852, 0.2708, 0.9565], ["C", "2i", 0.1018, 0.7121, 0.0149], ["C", "2i", 0.1019, 0.9149, 0.8364], ["C", "2i", 0.1003, 0.7067, 0.5096], ["C", "2i", 0.1751, 0.8225, 0.4287], ["C", "2i", 0.1804, 0.1592, 0.0314], ["C", "2i", 0.175, 0.6089, 0.6059], ["C", "2i", 0.1956, 0.8056, 0.9137], ["C", "2i", 0.3324, 0.8336, 0.454], ["C", "2i", 0.335, 0.6216, 0.6204], ["C", "2i", 0.4149, 0.7345, 0.5449], ["H", "2i", 0.1103, 0.5219, 0.6642], ["H", "2i", 0.1559, 0.3436, 0.8763], ["H", "2i", 0.1708, 0.9893, 0.7575], ["H", "2i", 0.3262, 0.1421, 0.0105], ["H", "2i", 0.3399, 0.7929, 0.8958], ["H", "2i", 0.4617, 0.2529, 0.4427], ["O", "2i", 0.0872, 0.2801, 0.6254], ["O", "2i", 0.1536, 0.3866, 0.4108], ["O", "2i", 0.3115, 0.0791, 0.3736], ["O", "2i", 0.3497, 0.9031, 0.1587], ["O", "2i", 0.4198, 0.0674, 0.6434], ["N", "2i", 0.059, 0.3207, 0.5106], ["N", "2i", 0.0852, 0.9226, 0.3431], ["N", "2i", 0.1823, 0.9566, 0.2162], ["N", "2i", 0.4136, 0.9575, 0.3885], ["Cl", "2i", 0.2202, 0.5715, 0.1069], ["Cl", "2i", 0.4363, 0.4967, 0.7336]], "relaxed_in": "r²SCAN+rVV10", "starting_structure": "a measured one from the Crystallography Open Database"}, "ground_state": {"method": "r²SCAN+rVV10", "program": "dft", "energy_above_hull_meV_per_atom": 569, "magnetic_order": "none"}, "notes_on_the_results": {"notes": ["Without the coupling, neither edge is a threefold level that lies clear of the other bands, so no split-off energy is given."]}, "run_times": {"this_property": ["r²SCAN single point, 2 runs (58 atoms): 8 s (18 k-points) and 43 s (75 k-points) on 16 vCPUs (Intel Xeon).", "r²SCAN single point with band energies, 3 runs (58 atoms, 18 k-points): from 21 s (bands at 15 k-points) to 31 s (bands at 70 k-points) on 16 vCPUs (Intel Xeon), summing to 74 s.", "r²SCAN+SOC single point with band energies (58 atoms, 18 k-points, with a search for the band edges over many further k-points): 44 s on 16 vCPUs (Intel Xeon).", "Together these used 45 vCPU-minutes."]}}